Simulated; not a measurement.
{"formula": "C15H30O4", "space_group": "P1", "property": "refractive index and optical absorption", "method": {"name": "r²SCAN+rVV10 by independent particles, moved to HSE06's gap, without excitons, local fields, phonons or spin–orbit coupling", "program": "dft", "known_error": "In our tests on three crystals of molecules or rare-gas atoms the refractive index was 6 to 9% too high, partly because their relaxed cells are denser than the measured ones."}, "notes": ["The onsets rest on HSE06's gap, which is too narrow in such crystals, and leave out excitons, which lower a real edge and so take back much of that error, or reverse it. In our two tests, that gap lay 0.3 and 0.4 eV above the measured edge of absorption.", "The remaining notes are on the crystal's structure and ground state.", "In a crystal of molecules, the gap in r²SCAN+rVV10 was typically 35 to 45% narrower than by G₀W₀ in our tests."], "structure": {"cell": {"a": 6.833, "b": 7.325, "c": 7.676, "alpha": 91.21, "beta": 109.72, "gamma": 99.46}, "sites": [["C", "1a", 0, 0, 0], ["C", "1a", 0.002, 0.3511, 0.1892], ["C", "1a", 0.0481, 0.1133, 0.4305], ["C", "1a", 0.1143, 0.1878, 0.9681], ["C", "1a", 0.1605, 0.884, 0.1069], ["C", "1a", 0.1905, 0.3291, 0.1352], ["C", "1a", 0.4189, 0.491, 0.7491], ["C", "1a", 0.4754, 0.8442, 0.7339], ["C", "1a", 0.5356, 0.6604, 0.6921], ["C", "1a", 0.6565, 0.9902, 0.7214], ["C", "1a", 0.6909, 0.1816, 0.2569], ["C", "1a", 0.7743, 0.6935, 0.8018], ["C", "1a", 0.8571, 0.9039, 0.8071], ["C", "1a", 0.8938, 0.5719, 0.7286], ["C", "1a", 0.9054, 0.1668, 0.2457], ["H", "1a", -0.0082, -0.0313, 0.4474], ["H", "1a", 0.0069, 0.2456, 0.8517], ["H", "1a", 0.0529, 0.577, 0.8277], ["H", "1a", 0.0423, 0.2001, 0.545], ["H", "1a", 0.0839, 0.7547, 0.1419], ["H", "1a", 0.2131, 0.128, 0.4409], ["H", "1a", 0.245, 0.1618, 0.9248], ["H", "1a", 0.2544, 0.8506, 0.0243], ["H", "1a", 0.2599, 0.4632, 0.1013], ["H", "1a", 0.2692, 0.9594, 0.2364], ["H", "1a", 0.2499, 0.4708, 0.6717], ["H", "1a", 0.3137, 0.2876, 0.2525], ["H", "1a", 0.3191, 0.8585, 0.639], ["H", "1a", 0.3496, 0.5988, 0.4323], ["H", "1a", 0.446, 0.5073, 0.8977], ["H", "1a", 0.4753, 0.3662, 0.7204], ["H", "1a", 0.4737, 0.8503, 0.8759], ["H", "1a", 0.5875, 0.2158, 0.1235], ["H", "1a", 0.6329, 1.0127, 0.5761], ["H", "1a", 0.6174, 0.0495, 0.2905], ["H", "1a", 0.6486, 0.6771, 0.3352], ["H", "1a", 0.6672, 0.1233, 0.7936], ["H", "1a", 0.7062, 0.2892, 0.3636], ["H", "1a", 0.7493, 0.7925, 0.2039], ["H", "1a", 0.7854, 0.6589, 0.9424], ["H", "1a", 0.8126, 0.4271, 0.7013], ["H", "1a", 0.9087, 0.6179, 0.5987], ["H", "1a", 0.8795, 0.3891, 0.0674], ["H", "1a", 0.9561, 0.9237, 0.7204], ["H", "1a", 0.9421, 0.5601, 0.3157], ["O", "1a", 0.0611, 0.4937, 0.336], ["O", "1a", 0.5021, 0.6363, 0.496], ["O", "1a", 0.7227, 0.6699, 0.2468], ["O", "1a", 0.8562, 0.0206, 0.0989]], "relaxed_in": "r²SCAN+rVV10", "starting_structure": "a measured one from the Crystallography Open Database"}, "values": {"refractive_index_at_long_wavelengths": 1.59, "electronic_permittivity": 2.54, "refractive_index_at_589_nm": 1.61, "refractive_index_at_589_nm_by_polarisation": {"at 41° from b": 1.6, "at 43° from a": 1.6, "at 32° from c": 1.62}, "birefringence_at_long_wavelengths": 0.016, "birefringence_at_589_nm": 0.016, "abbe_number": 74, "onset_of_direct_absorption_at_1_per_μm_eV": 7.14, "onset_above_band_gap_eV": 0.25, "onset_of_direct_absorption_at_10_per_μm_eV": 8.32, "direct_absorption_at_589_nm_per_μm": 0, "efficiency_of_an_ideal_solar_cell_0.5_μm_thick_by_direct_absorption_percent": 0.0}, "ground_state": {"method": "r²SCAN+rVV10", "program": "dft", "energy_above_hull_meV_per_atom": 86, "magnetic_order": "none"}, "notes_on_the_results": {"notes": ["Every transition is moved up by 1.21 eV, which makes the least direct gap 7.01 eV, as in HSE06. The band gap in HSE06 is 6.89 eV, and without phonons nothing is absorbed between the two.", "The transition across r²SCAN+rVV10's least direct gap, at Γ, is weak: its Kane energy 2|p|²/m is 0.19 eV, as a mean over polarisations. The first transition at that point whose mean Kane energy is 1 eV or more lies 3.04 eV higher.", "Some polarisation reaches 1 per μm at 7.03 eV, and at 7.55 eV all of them do, a spread of 0.52 eV. The first polarisation lies at 55° from c and the last at 23° from c, 66° apart.", "The remaining notes are on the crystal's structure and ground state.", "Its volume ends 8% smaller than in the measured structure from which it began. The calculation leaves out thermal and zero-point expansion."]}, "run_times": {"this_property": ["HSE06 single point with band energies (49 atoms, 18 k-points, bands at 6 k-points): 22 s on 16 vCPUs (AMD EPYC).", "r²SCAN+rVV10 single point with independent-particle optics (49 atoms, 48 k-points, 162 bands, k·p interpolation between the k-points): 44 s on 16 vCPUs (AMD EPYC).", "r²SCAN+rVV10 single point with independent-particle optics (49 atoms, 48 k-points, 1 k-point for the optics, 76 empty bands): 25 s on 16 vCPUs (AMD EPYC).", "Together these used 24 vCPU-minutes."]}}